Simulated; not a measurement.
{"material": "amorphous Zn₀.₉Sc₀.₁O₁.₀₅ on 4H-SiC", "family": "amorphous insulators on GaN and silicon carbide", "design": {"channel": "4H-SiC", "host": "Zn", "guest": "Sc", "share": 0.1, "nitrogen": 0}, "what": "one periodic stack of amorphous Zn₀.₉Sc₀.₁O₁.₀₅ and 4H-SiC(0001), with two interfaces", "formula": "Sc6Zn56C120H24O77Si120", "method": "Quenched from the melt with the learned potential PET-MAD, and partly relaxed in r²SCAN with the channel's inner planes held. The barriers use this stack's line-up, HSE06 edges for the channel, and dielectric-dependent PBE0 edges for the vibrating glass. The channel is two mirrored halves, whose backs are capped with hydrogen and face each other across a gap.", "check_against_measurements": {"summary": "Barriers for holes were compared with 18 photoemission values from three groups, mostly of simple oxides on GaN. A change of insulator within one group's values was 0.63 eV off, against 1.03 eV for predicting no change, but among the metal oxides alone it was hardly better than predicting no change. Barriers for electrons failed the same check (1.6 eV off, no better than no change), and oxynitrides, the interface's own dipole and the other properties are unchecked.", "properties": {"barrier for holes": {"bar": "missed, with an error in a change of 0.63 eV, where 0.5 was allowed and predicting no change gives 1.03", "least_change_taken_as_resolved": "0.65 eV"}}, "failed": {"barrier for electrons": "an error in a change of 1.63 eV, against a bar of 0.50 and 1.60 for predicting no change"}}, "known_limit": "Against 12 measured cases on GaN and SiC, ten of this method's conduction edges were within about 0.8 eV, as often high as low. MgO's was about 3 eV too low, and that of an oxide of Al and Ti 1.5 eV too high. So a change in the barrier for electrons between insulators was no better than predicting none.", "caveats": ["By our own rule, a cell is partly crystallised if its cations' strongest Bragg peak is over half a perfect crystal's. Glassy ones have 0.15 to 0.4 of it, and some lie between.", "The hybrid's gaps of these glasses can miss those of real films by about 2 eV either way. Silica's is 9.9 eV against a measured 8.9 (Afanas'ev and Stesmans, 2000), and MgO's barriers on GaN are 2.3 eV for holes and 0.1 for electrons, against a measured 1.2 and 2.8 (Supardan and colleagues, 2019)."], "quench_ps": 14.4, "partly_crystallised": false, "strongest_bragg_peak_of_the_cations": 0.255, "barriers_ev": {"electrons": -1.815, "holes": 1.831}, "r2scan_gap_at_one_k_point_ev": 1.004, "largest_force_left_ev_angstrom": 0.127, "structure_from_learned_potential": {"lattice_angstrom": [[9.228, 5.328, 0.0], [-9.228, 5.328, 0.0], [0.0, 0.0, 48.298]], "sites_fractional": [["Si", 0.9969, 0.499, 0.5663], ["Si", 0.1669, 0.8338, 0.568], ["Si", 0.0005, 0.0026, 0.5683], ["Si", 0.1676, 0.3352, 0.5676], ["Si", 0.3363, 0.6702, 0.5667], ["Si", 0.3331, 0.1678, 0.5673], ["Si", 0.5004, 0.5012, 0.5675], ["Si", 0.6669, 0.8336, 0.567], ["Si", 0.5014, 0.0023, 0.5675], ["Si", 0.6666, 0.3332, 0.5677], ["Si", 0.8328, 0.6672, 0.5676], ["Si", 0.8333, 0.1676, 0.5676], ["C", 0.1664, 0.6667, 0.5546], ["C", 0.3334, 0.0008, 0.5547], ["C", 0.1669, 0.1685, 0.5547], ["C", 0.3339, 0.5014, 0.5544], ["C", 0.5013, 0.8358, 0.5541], ["C", 0.5005, 0.334, 0.5546], ["C", 0.6668, 0.667, 0.5543], ["C", 0.8339, 0.0013, 0.5547], ["C", 0.6677, 0.1681, 0.5543], ["C", 0.8318, 0.5003, 0.5542], ["C", 0.0002, 0.8348, 0.555], ["C", 0.0003, 0.3334, 0.5544], ["Si", 0.1666, 0.6668, 0.5154], ["Si", 0.3332, 0.0001, 0.5155], ["Si", 0.1665, 0.1669, 0.5155], ["Si", 0.3334, 0.5001, 0.5153], ["Si", 0.5003, 0.8339, 0.5152], ["Si", 0.5001, 0.3334, 0.5155], ["Si", 0.6667, 0.6666, 0.5154], ["Si", 0.8335, 0.0003, 0.5155], ["Si", 0.6668, 0.1669, 0.5154], ["Si", 0.8327, 0.5, 0.5152], ["Si", 1.0, 0.8337, 0.5157], ["Si", 0.0, 0.3331, 0.5153], ["C", 0.1667, 0.5, 0.5023], ["C", 0.3333, 0.8333, 0.5023], ["C", 0.1667, 1.0, 0.5023], ["C", 0.3333, 0.3333, 0.5023], ["C", 0.5, 0.6667, 0.5023], ["C", 0.5, 0.1667, 0.5023], ["C", 0.6667, 0.5, 0.5023], ["C", 0.8333, 0.8333, 0.5023], ["C", 0.6667, 1.0, 0.5023], ["C", 0.8333, 0.3333, 0.5023], ["C", 0.0, 0.6667, 0.5023], ["C", 0.0, 0.1667, 0.5023], ["Si", 0.1667, 0.5, 0.4631], ["Si", 0.3333, 0.8333, 0.4631], ["Si", 0.1667, 1.0, 0.4631], ["Si", 0.3333, 0.3333, 0.4631], ["Si", 0.5, 0.6667, 0.4631], ["Si", 0.5, 0.1667, 0.4631], ["Si", 0.6667, 0.5, 0.4631], ["Si", 0.8333, 0.8333, 0.4631], ["Si", 0.6667, 1.0, 0.4631], ["Si", 0.8333, 0.3333, 0.4631], ["Si", 0.0, 0.6667, 0.4631], ["Si", 0.0, 0.1667, 0.4631], ["C", 0.1667, 0.6667, 0.4501], ["C", 0.3333, 0.0, 0.4501], ["C", 0.1667, 0.1667, 0.4501], ["C", 0.3333, 0.5, 0.4501], ["C", 0.5, 0.8333, 0.4501], ["C", 0.5, 0.3333, 0.4501], ["C", 0.6667, 0.6667, 0.4501], ["C", 0.8333, 0.0, 0.4501], ["C", 0.6667, 0.1667, 0.4501], ["C", 0.8333, 0.5, 0.4501], ["C", 0.0, 0.8333, 0.4501], ["C", 0.0, 0.3333, 0.4501], ["Si", 0.1667, 0.6667, 0.411], ["Si", 0.3333, 0.0, 0.411], ["Si", 0.1667, 0.1667, 0.411], ["Si", 0.3333, 0.5, 0.411], ["Si", 0.5, 0.8333, 0.411], ["Si", 0.5, 0.3333, 0.411], ["Si", 0.6667, 0.6667, 0.411], ["Si", 0.8333, 0.0, 0.411], ["Si", 0.6667, 0.1667, 0.411], ["Si", 0.8333, 0.5, 0.411], ["Si", 0.0, 0.8333, 0.411], ["Si", 0.0, 0.3333, 0.411], ["C", 1.0, 0.5, 0.3981], ["C", 0.1667, 0.8333, 0.3981], ["C", 0.0, 0.0, 0.3981], ["C", 0.1667, 0.3333, 0.3981], ["C", 0.3333, 0.6667, 0.3981], ["C", 0.3333, 0.1667, 0.3981], ["C", 0.5, 0.5, 0.3981], ["C", 0.6667, 0.8333, 0.3981], ["C", 0.5, 1.0, 0.3981], ["C", 0.6667, 0.3333, 0.3981], ["C", 0.8333, 0.6667, 0.3981], ["C", 0.8333, 0.1667, 0.3981], ["Si", 1.0, 0.5, 0.3589], ["Si", 0.1667, 0.8333, 0.3589], ["Si", 0.0, 0.0, 0.3589], ["Si", 0.1667, 0.3333, 0.3589], ["Si", 0.3333, 0.6667, 0.3589], ["Si", 0.3333, 0.1667, 0.3589], ["Si", 0.5, 0.5, 0.3589], ["Si", 0.6667, 0.8333, 0.3589], ["Si", 0.5, 1.0, 0.3589], ["Si", 0.6667, 0.3333, 0.3589], ["Si", 0.8333, 0.6667, 0.3589], ["Si", 0.8333, 0.1667, 0.3589], ["C", 0.1667, 0.6667, 0.3458], ["C", 0.3333, 0.0, 0.3458], ["C", 0.1667, 0.1667, 0.3458], ["C", 0.3333, 0.5, 0.3458], ["C", 0.5, 0.8333, 0.3458], ["C", 0.5, 0.3333, 0.3458], ["C", 0.6667, 0.6667, 0.3458], ["C", 0.8333, 0.0, 0.3458], ["C", 0.6667, 0.1667, 0.3458], ["C", 0.8333, 0.5, 0.3458], ["C", 0.0, 0.8333, 0.3458], ["C", 0.0, 0.3333, 0.3458], ["H", 0.1667, 0.6667, 0.3237], ["H", 0.3333, 0.0, 0.3237], ["H", 0.1667, 0.1667, 0.3237], ["H", 0.3333, 0.5, 0.3237], ["H", 0.5, 0.8333, 0.3237], ["H", 0.5, 0.3333, 0.3237], ["H", 0.6667, 0.6667, 0.3237], ["H", 0.8333, 0.0, 0.3237], ["H", 0.6667, 0.1667, 0.3237], ["H", 0.8333, 0.5, 0.3237], ["H", 0.0, 0.8333, 0.3237], ["H", 0.0, 0.3333, 0.3237], ["Si", 0.0005, 0.4984, 0.9986], ["Si", 0.1674, 0.8349, 0.0001], ["Si", 0.0007, 0.0011, 1.0], ["Si", 0.1686, 0.3341, 0.0003], ["Si", 0.3321, 0.667, 0.0006], ["Si", 0.336, 0.168, 0.9995], ["Si", 0.4994, 0.4996, 0.0002], ["Si", 0.6684, 0.835, 0.9994], ["Si", 0.5022, 0.0029, 0.999], ["Si", 0.6705, 0.3361, 0.9988], ["Si", 0.8355, 0.6686, 0.9991], ["Si", 0.8344, 0.1671, 0.9995], ["C", 0.1656, 0.6663, 0.0126], ["C", 0.3351, 0.001, 0.0129], ["C", 0.1687, 0.1674, 0.0128], ["C", 0.3341, 0.5014, 0.0135], ["C", 0.5007, 0.8345, 0.0122], ["C", 0.5024, 0.3343, 0.0126], ["C", 0.6676, 0.6677, 0.0124], ["C", 0.8336, 0.0001, 0.013], ["C", 0.6679, 0.1685, 0.0125], ["C", 0.8359, 0.5017, 0.0123], ["C", 0.0007, 0.8344, 0.013], ["C", 0.0011, 0.3339, 0.0128], ["Si", 0.1661, 0.6663, 0.0519], ["Si", 0.3338, 0.0003, 0.0519], ["Si", 0.167, 0.1667, 0.0519], ["Si", 0.3334, 0.5003, 0.0523], ["Si", 0.5003, 0.8338, 0.0518], ["Si", 0.5005, 0.3333, 0.0518], ["Si", 0.667, 0.667, 0.0518], ["Si", 0.8333, 0.9999, 0.052], ["Si", 0.6668, 0.1671, 0.0517], ["Si", 0.8338, 0.5002, 0.0516], ["Si", 0.9999, 0.8334, 0.052], ["Si", 1.0, 0.3335, 0.0518], ["C", 0.1667, 0.5, 0.0651], ["C", 0.3333, 0.8333, 0.0651], ["C", 0.1667, 1.0, 0.0651], ["C", 0.3333, 0.3333, 0.0651], ["C", 0.5, 0.6667, 0.0651], ["C", 0.5, 0.1667, 0.0651], ["C", 0.6667, 0.5, 0.0651], ["C", 0.8333, 0.8333, 0.0651], ["C", 0.6667, 1.0, 0.0651], ["C", 0.8333, 0.3333, 0.0651], ["C", 0.0, 0.6667, 0.0651], ["C", 0.0, 0.1667, 0.0651], ["Si", 0.1667, 0.5, 0.1043], ["Si", 0.3333, 0.8333, 0.1043], ["Si", 0.1667, 1.0, 0.1043], ["Si", 0.3333, 0.3333, 0.1043], ["Si", 0.5, 0.6667, 0.1043], ["Si", 0.5, 0.1667, 0.1043], ["Si", 0.6667, 0.5, 0.1043], ["Si", 0.8333, 0.8333, 0.1043], ["Si", 0.6667, 1.0, 0.1043], ["Si", 0.8333, 0.3333, 0.1043], ["Si", 0.0, 0.6667, 0.1043], ["Si", 0.0, 0.1667, 0.1043], ["C", 0.1667, 0.6667, 0.1173], ["C", 0.3333, 0.0, 0.1173], ["C", 0.1667, 0.1667, 0.1173], ["C", 0.3333, 0.5, 0.1173], ["C", 0.5, 0.8333, 0.1173], ["C", 0.5, 0.3333, 0.1173], ["C", 0.6667, 0.6667, 0.1173], ["C", 0.8333, 0.0, 0.1173], ["C", 0.6667, 0.1667, 0.1173], ["C", 0.8333, 0.5, 0.1173], ["C", 0.0, 0.8333, 0.1173], ["C", 0.0, 0.3333, 0.1173], ["Si", 0.1667, 0.6667, 0.1564], ["Si", 0.3333, 0.0, 0.1564], ["Si", 0.1667, 0.1667, 0.1564], ["Si", 0.3333, 0.5, 0.1564], ["Si", 0.5, 0.8333, 0.1564], ["Si", 0.5, 0.3333, 0.1564], ["Si", 0.6667, 0.6667, 0.1564], ["Si", 0.8333, 0.0, 0.1564], ["Si", 0.6667, 0.1667, 0.1564], ["Si", 0.8333, 0.5, 0.1564], ["Si", 0.0, 0.8333, 0.1564], ["Si", 0.0, 0.3333, 0.1564], ["C", 1.0, 0.5, 0.1693], ["C", 0.1667, 0.8333, 0.1693], ["C", 0.0, 0.0, 0.1693], ["C", 0.1667, 0.3333, 0.1693], ["C", 0.3333, 0.6667, 0.1693], ["C", 0.3333, 0.1667, 0.1693], ["C", 0.5, 0.5, 0.1693], ["C", 0.6667, 0.8333, 0.1693], ["C", 0.5, 1.0, 0.1693], ["C", 0.6667, 0.3333, 0.1693], ["C", 0.8333, 0.6667, 0.1693], ["C", 0.8333, 0.1667, 0.1693], ["Si", 1.0, 0.5, 0.2085], ["Si", 0.1667, 0.8333, 0.2085], ["Si", 0.0, 0.0, 0.2085], ["Si", 0.1667, 0.3333, 0.2085], ["Si", 0.3333, 0.6667, 0.2085], ["Si", 0.3333, 0.1667, 0.2085], ["Si", 0.5, 0.5, 0.2085], ["Si", 0.6667, 0.8333, 0.2085], ["Si", 0.5, 1.0, 0.2085], ["Si", 0.6667, 0.3333, 0.2085], ["Si", 0.8333, 0.6667, 0.2085], ["Si", 0.8333, 0.1667, 0.2085], ["C", 0.1667, 0.6667, 0.2216], ["C", 0.3333, 0.0, 0.2216], ["C", 0.1667, 0.1667, 0.2216], ["C", 0.3333, 0.5, 0.2216], ["C", 0.5, 0.8333, 0.2216], ["C", 0.5, 0.3333, 0.2216], ["C", 0.6667, 0.6667, 0.2216], ["C", 0.8333, 0.0, 0.2216], ["C", 0.6667, 0.1667, 0.2216], ["C", 0.8333, 0.5, 0.2216], ["C", 0.0, 0.8333, 0.2216], ["C", 0.0, 0.3333, 0.2216], ["H", 0.1667, 0.6667, 0.2437], ["H", 0.3333, 0.0, 0.2437], ["H", 0.1667, 0.1667, 0.2437], ["H", 0.3333, 0.5, 0.2437], ["H", 0.5, 0.8333, 0.2437], ["H", 0.5, 0.3333, 0.2437], ["H", 0.6667, 0.6667, 0.2437], ["H", 0.8333, 0.0, 0.2437], ["H", 0.6667, 0.1667, 0.2437], ["H", 0.8333, 0.5, 0.2437], ["H", 0.0, 0.8333, 0.2437], ["H", 0.0, 0.3333, 0.2437], ["O", 0.1244, 0.9863, 0.8326], ["Zn", 0.1424, 0.1729, 0.8331], ["O", 0.4313, 0.9255, 0.7102], ["O", 0.0127, 0.6467, 0.8225], ["Zn", 0.9991, 0.6716, 0.6271], ["O", 0.3496, 0.5012, 0.6516], ["O", 0.7073, 0.5479, 0.9136], ["Zn", 0.2588, 0.418, 0.8786], ["O", 0.5267, 0.3887, 0.7678], ["O", 0.8336, 0.3684, 0.703], ["Zn", 0.8314, 0.5049, 0.9427], ["Zn", 0.998, 0.8327, 0.7381], ["Sc", 0.3343, 0.5111, 0.9423], ["Zn", 0.948, 0.7618, 0.9115], ["O", 0.8632, 0.5062, 0.7595], ["O", 0.3416, 0.0065, 0.6477], ["Sc", 0.58, 0.2429, 0.7846], ["Zn", 0.3197, 0.8263, 0.6297], ["O", 0.5077, 0.6736, 0.9217], ["O", 0.2891, 0.3435, 0.7121], ["Zn", 0.2725, 0.9221, 0.7821], ["Zn", 0.5185, 0.5355, 0.6779], ["Zn", 0.4966, 0.84, 0.944], ["Zn", 0.1726, 0.4699, 0.6675], ["Zn", 0.661, 0.994, 0.6236], ["O", 0.8413, 0.1647, 0.9661], ["O", 0.9127, 0.3852, 0.8691], ["Zn", 0.8308, 0.8389, 0.6267], ["O", 0.4026, 0.0871, 0.8004], ["Zn", 0.6662, 0.3559, 0.6763], ["O", 0.6695, 0.3305, 0.6019], ["O", 0.656, 0.1708, 0.756], ["O", 0.8365, 0.4986, 0.6506], ["O", 0.0521, 0.0063, 0.7096], ["O", 0.0972, 0.2162, 0.868], ["O", 0.506, 0.0071, 0.6013], ["Zn", 0.9181, 0.0549, 0.7302], ["Zn", 0.4989, 0.6782, 0.6272], ["Zn", 0.6578, 0.6431, 0.9447], ["O", 0.4915, 0.6093, 0.804], ["Sc", 0.0764, 0.6024, 0.7805], ["Zn", 0.3526, 0.7267, 0.7046], ["Zn", 0.167, 0.5144, 0.6176], ["O", 0.3305, 0.8967, 0.8615], ["O", 0.4826, 0.1913, 0.9067], ["Zn", 0.7534, 0.5458, 0.7881], ["Zn", 0.9942, 0.1528, 0.6315], ["Sc", 0.8878, 0.4353, 0.8312], ["O", 0.5154, 0.3504, 0.6491], ["Zn", 0.6652, 0.7529, 0.894], ["Zn", 0.5479, 0.3863, 0.8953], ["O", 0.4975, 0.5003, 0.6014], ["Zn", 0.2215, 0.7177, 0.838], ["O", 0.2792, 0.7554, 0.7995], ["O", 0.6752, 0.3399, 0.9648], ["O", 0.1659, 0.838, 0.9664], ["O", 0.8531, 0.8699, 0.9085], ["Zn", 0.1853, 0.1765, 0.6895], ["Zn", 0.0848, 0.324, 0.7816], ["Zn", 0.3355, 0.9921, 0.8983], ["Sc", 0.832, 0.3325, 0.6288], ["O", 0.0106, 0.6271, 0.9158], ["O", 0.1778, 0.3451, 0.9666], ["O", 0.7471, 0.0193, 0.7071], ["O", 0.3409, 0.6752, 0.6009], ["O", 0.6618, 0.1809, 0.6562], ["Zn", 0.3909, 0.6852, 0.7807], ["O", 0.6598, 0.6794, 0.6502], ["Zn", 0.6621, 0.858, 0.6742], ["O", 0.1051, 0.7979, 0.7643], ["O", 0.8307, 0.6661, 0.9653], ["Zn", 0.4769, 0.0015, 0.6737], ["Zn", 0.656, 0.7778, 0.7291], ["O", 0.8143, 0.9976, 0.649], ["Zn", 0.937, 0.2437, 0.8847], ["O", 0.1686, 0.5563, 0.702], ["O", 0.1722, 0.4467, 0.9138], ["Zn", 0.0819, 0.5419, 0.8901], ["Zn", 0.5894, 0.9959, 0.7359], ["Zn", 0.513, 0.1782, 0.9455], ["O", 0.9871, 0.4908, 0.6005], ["O", 0.6702, 0.8386, 0.9648], ["O", 0.2419, 0.5915, 0.8639], ["O", 0.5738, 0.7811, 0.8635], ["O", 0.7954, 0.7234, 0.8048], ["O", 0.3324, 0.1727, 0.6014], ["Zn", 0.4102, 0.7741, 0.882], ["Zn", 0.4953, 0.1678, 0.6255], ["O", 0.5068, 0.0061, 0.965], ["Zn", 0.5054, 0.6053, 0.8438], ["O", 0.9821, 0.3992, 0.8005], ["O", 0.3397, 0.1649, 0.9657], ["O", 0.8308, 0.6644, 0.6016], ["O", 0.9909, 0.2503, 0.7445], ["Zn", 0.6923, 0.7889, 0.7844], ["O", 0.9971, 0.8369, 0.6454], ["O", 0.5015, 0.8506, 0.6501], ["Zn", 0.008, 0.3168, 0.9448], ["O", 0.4895, 0.4993, 0.9664], ["O", 0.9386, 0.1515, 0.9167], ["O", 0.0022, 0.0089, 0.6021], ["O", 0.6094, 0.4562, 0.7049], ["O", 0.1501, 0.6368, 0.6472], ["O", 0.443, 0.4397, 0.8683], ["O", 0.1446, 0.967, 0.9092], ["Zn", 0.8423, 0.9978, 0.9446], ["O", 0.0001, 0.4934, 0.9642], ["O", 0.1674, 0.8308, 0.6018], ["O", 0.6979, 0.3814, 0.8138], ["Zn", 0.4538, 0.3767, 0.7317], ["O", 0.8323, 0.8555, 0.7482], ["O", 0.9818, 0.3114, 0.6542], ["O", 0.9521, 0.6953, 0.7058], ["Zn", 0.169, 0.008, 0.9484], ["Sc", 0.3409, 0.336, 0.6289], ["Zn", 0.8444, 0.3131, 0.7425], ["Zn", 0.98, 0.8114, 0.8199], ["O", 0.002, 0.0023, 0.9662], ["Zn", 0.1711, 0.0004, 0.6286], ["Zn", 0.9938, 0.5617, 0.6835], ["Zn", 0.3161, 0.0153, 0.8357], ["O", 0.3258, 0.6664, 0.9659], ["O", 0.8327, 0.1727, 0.6018], ["Zn", 0.3988, 0.412, 0.7936], ["Zn", 0.1793, 0.7058, 0.9412], ["Zn", 0.7933, 0.5265, 0.7237], ["O", 0.2121, 0.5326, 0.7625], ["Zn", 0.1721, 0.4187, 0.7285], ["Zn", 0.8226, 0.1891, 0.6823], ["O", 0.1729, 0.1724, 0.6505], ["O", 0.5226, 0.6955, 0.7009], ["O", 0.6651, 0.8315, 0.6008], ["O", 0.5666, 0.8278, 0.7612], ["Zn", 0.9844, 0.8547, 0.6825], ["O", 0.3535, 0.8305, 0.9161], ["Zn", 0.6755, 0.5226, 0.6279], ["O", 0.2076, 0.2689, 0.7991], ["O", 0.1717, 0.3425, 0.602], ["Zn", 0.0389, 0.0601, 0.897]]}, "structure_after_r2scan": {"lattice_angstrom": [[9.228, 5.328, 0.0], [-9.228, 5.328, 0.0], [0.0, 0.0, 48.298]], "sites_fractional": [["Si", 0.9966, 0.4982, 0.5663], ["Si", 0.1664, 0.8328, 0.568], ["Si", 1.0, 0.0014, 0.5682], ["Si", 0.1671, 0.334, 0.5676], ["Si", 0.3357, 0.6691, 0.5668], ["Si", 0.3328, 0.1666, 0.5674], ["Si", 0.5001, 0.5002, 0.5675], ["Si", 0.6667, 0.8327, 0.5671], ["Si", 0.5008, 0.001, 0.5675], ["Si", 0.6662, 0.3323, 0.5676], ["Si", 0.8326, 0.6663, 0.5676], ["Si", 0.8327, 0.1664, 0.5675], ["C", 0.166, 0.6659, 0.5547], ["C", 0.333, 0.9998, 0.5549], ["C", 0.1665, 0.1674, 0.5548], ["C", 0.3335, 0.5006, 0.5546], ["C", 0.501, 0.8347, 0.5543], ["C", 0.5001, 0.3331, 0.5548], ["C", 0.6665, 0.6662, 0.5545], ["C", 0.8335, 0.0004, 0.5548], ["C", 0.667, 0.167, 0.5544], ["C", 0.8315, 0.4996, 0.5543], ["C", 0.9999, 0.8339, 0.5551], ["C", 1.0, 0.3326, 0.5546], ["Si", 0.1665, 0.6666, 0.5154], ["Si", 0.3332, 0.9999, 0.5155], ["Si", 0.1665, 0.1667, 0.5155], ["Si", 0.3333, 0.4999, 0.5154], ["Si", 0.5002, 0.8337, 0.5152], ["Si", 0.5001, 0.3332, 0.5155], ["Si", 0.6666, 0.6665, 0.5154], ["Si", 0.8334, 0.0, 0.5155], ["Si", 0.6667, 0.1667, 0.5154], ["Si", 0.8326, 0.4998, 0.5152], ["Si", 0.9999, 0.8335, 0.5157], ["Si", 0.0, 0.3329, 0.5153], ["C", 0.1667, 0.5, 0.5023], ["C", 0.3333, 0.8333, 0.5023], ["C", 0.1667, 1.0, 0.5023], ["C", 0.3333, 0.3333, 0.5023], ["C", 0.5, 0.6667, 0.5023], ["C", 0.5, 0.1667, 0.5023], ["C", 0.6667, 0.5, 0.5023], ["C", 0.8333, 0.8333, 0.5023], ["C", 0.6667, 1.0, 0.5023], ["C", 0.8333, 0.3333, 0.5023], ["C", 0.0, 0.6667, 0.5023], ["C", 0.0, 0.1667, 0.5023], ["Si", 0.1667, 0.5, 0.4631], ["Si", 0.3333, 0.8333, 0.4631], ["Si", 0.1667, 1.0, 0.4631], ["Si", 0.3333, 0.3333, 0.4631], ["Si", 0.5, 0.6667, 0.4631], ["Si", 0.5, 0.1667, 0.4631], ["Si", 0.6667, 0.5, 0.4631], ["Si", 0.8333, 0.8333, 0.4631], ["Si", 0.6667, 1.0, 0.4631], ["Si", 0.8333, 0.3333, 0.4631], ["Si", 0.0, 0.6667, 0.4631], ["Si", 0.0, 0.1667, 0.4631], ["C", 0.1667, 0.6667, 0.4501], ["C", 0.3333, 0.0, 0.4501], ["C", 0.1667, 0.1667, 0.4501], ["C", 0.3333, 0.5, 0.4501], ["C", 0.5, 0.8333, 0.4501], ["C", 0.5, 0.3333, 0.4501], ["C", 0.6667, 0.6667, 0.4501], ["C", 0.8333, 0.0, 0.4501], ["C", 0.6667, 0.1667, 0.4501], ["C", 0.8333, 0.5, 0.4501], ["C", 0.0, 0.8333, 0.4501], ["C", 0.0, 0.3333, 0.4501], ["Si", 0.1667, 0.6667, 0.411], ["Si", 0.3333, 0.0, 0.411], ["Si", 0.1667, 0.1667, 0.411], ["Si", 0.3333, 0.5, 0.411], ["Si", 0.5, 0.8333, 0.411], ["Si", 0.5, 0.3333, 0.411], ["Si", 0.6667, 0.6667, 0.411], ["Si", 0.8333, 0.0, 0.411], ["Si", 0.6667, 0.1667, 0.411], ["Si", 0.8333, 0.5, 0.411], ["Si", 0.0, 0.8333, 0.411], ["Si", 0.0, 0.3333, 0.411], ["C", 1.0, 0.5, 0.3981], ["C", 0.1667, 0.8333, 0.3981], ["C", 0.0, 0.0, 0.3981], ["C", 0.1667, 0.3333, 0.3981], ["C", 0.3333, 0.6667, 0.3981], ["C", 0.3333, 0.1667, 0.3981], ["C", 0.5, 0.5, 0.3981], ["C", 0.6667, 0.8333, 0.3981], ["C", 0.5, 1.0, 0.3981], ["C", 0.6667, 0.3333, 0.3981], ["C", 0.8333, 0.6667, 0.3981], ["C", 0.8333, 0.1667, 0.3981], ["Si", 1.0, 0.5, 0.3589], ["Si", 0.1667, 0.8333, 0.3589], ["Si", 0.0, 0.0, 0.3589], ["Si", 0.1667, 0.3333, 0.3589], ["Si", 0.3333, 0.6667, 0.3589], ["Si", 0.3333, 0.1667, 0.3589], ["Si", 0.5, 0.5, 0.3589], ["Si", 0.6667, 0.8333, 0.3589], ["Si", 0.5, 1.0, 0.3589], ["Si", 0.6667, 0.3333, 0.3589], ["Si", 0.8333, 0.6667, 0.3589], ["Si", 0.8333, 0.1667, 0.3589], ["C", 0.1667, 0.6667, 0.3458], ["C", 0.3333, 0.0, 0.3458], ["C", 0.1667, 0.1667, 0.3458], ["C", 0.3333, 0.5, 0.3458], ["C", 0.5, 0.8333, 0.3458], ["C", 0.5, 0.3333, 0.3458], ["C", 0.6667, 0.6667, 0.3458], ["C", 0.8333, 0.0, 0.3458], ["C", 0.6667, 0.1667, 0.3458], ["C", 0.8333, 0.5, 0.3458], ["C", 0.0, 0.8333, 0.3458], ["C", 0.0, 0.3333, 0.3458], ["H", 0.1667, 0.6667, 0.3237], ["H", 0.3333, 0.0, 0.3237], ["H", 0.1667, 0.1667, 0.3237], ["H", 0.3333, 0.5, 0.3237], ["H", 0.5, 0.8333, 0.3237], ["H", 0.5, 0.3333, 0.3237], ["H", 0.6667, 0.6667, 0.3237], ["H", 0.8333, 0.0, 0.3237], ["H", 0.6667, 0.1667, 0.3237], ["H", 0.8333, 0.5, 0.3237], ["H", 0.0, 0.8333, 0.3237], ["H", 0.0, 0.3333, 0.3237], ["Si", 0.0001, 0.4975, 0.9993], ["Si", 0.1659, 0.8336, 0.0004], ["Si", 0.9991, 0.9997, 0.0002], ["Si", 0.167, 0.3323, 0.0006], ["Si", 0.3303, 0.665, 0.0011], ["Si", 0.3344, 0.1666, 0.9999], ["Si", 0.4977, 0.4982, 0.0003], ["Si", 0.6664, 0.8332, 0.9998], ["Si", 0.5004, 0.0011, 0.9992], ["Si", 0.6688, 0.3348, 0.999], ["Si", 0.8338, 0.6671, 0.9992], ["Si", 0.8328, 0.1656, 0.9997], ["C", 0.1647, 0.6656, 0.0129], ["C", 0.3338, 0.9997, 0.0129], ["C", 0.1672, 0.1659, 0.0129], ["C", 0.3327, 0.4998, 0.0135], ["C", 0.4992, 0.833, 0.0123], ["C", 0.5012, 0.3334, 0.0125], ["C", 0.6663, 0.6662, 0.0124], ["C", 0.832, 0.9987, 0.013], ["C", 0.6666, 0.1673, 0.0125], ["C", 0.8347, 0.5006, 0.0122], ["C", 0.999, 0.833, 0.013], ["C", 0.9998, 0.3323, 0.0129], ["Si", 0.1658, 0.6662, 0.0521], ["Si", 0.3336, 0.0001, 0.0519], ["Si", 0.1668, 0.1663, 0.052], ["Si", 0.3332, 0.4999, 0.0523], ["Si", 0.5, 0.8335, 0.0519], ["Si", 0.5003, 0.3331, 0.0518], ["Si", 0.6668, 0.6667, 0.0518], ["Si", 0.833, 0.9996, 0.052], ["Si", 0.6665, 0.1669, 0.0517], ["Si", 0.8336, 0.5, 0.0516], ["Si", 0.9996, 0.8331, 0.052], ["Si", 0.9997, 0.3332, 0.0519], ["C", 0.1667, 0.5, 0.0651], ["C", 0.3333, 0.8333, 0.0651], ["C", 0.1667, 1.0, 0.0651], ["C", 0.3333, 0.3333, 0.0651], ["C", 0.5, 0.6667, 0.0651], ["C", 0.5, 0.1667, 0.0651], ["C", 0.6667, 0.5, 0.0651], ["C", 0.8333, 0.8333, 0.0651], ["C", 0.6667, 1.0, 0.0651], ["C", 0.8333, 0.3333, 0.0651], ["C", 0.0, 0.6667, 0.0651], ["C", 0.0, 0.1667, 0.0651], ["Si", 0.1667, 0.5, 0.1043], ["Si", 0.3333, 0.8333, 0.1043], ["Si", 0.1667, 1.0, 0.1043], ["Si", 0.3333, 0.3333, 0.1043], ["Si", 0.5, 0.6667, 0.1043], ["Si", 0.5, 0.1667, 0.1043], ["Si", 0.6667, 0.5, 0.1043], ["Si", 0.8333, 0.8333, 0.1043], ["Si", 0.6667, 1.0, 0.1043], ["Si", 0.8333, 0.3333, 0.1043], ["Si", 0.0, 0.6667, 0.1043], ["Si", 0.0, 0.1667, 0.1043], ["C", 0.1667, 0.6667, 0.1173], ["C", 0.3333, 0.0, 0.1173], ["C", 0.1667, 0.1667, 0.1173], ["C", 0.3333, 0.5, 0.1173], ["C", 0.5, 0.8333, 0.1173], ["C", 0.5, 0.3333, 0.1173], ["C", 0.6667, 0.6667, 0.1173], ["C", 0.8333, 0.0, 0.1173], ["C", 0.6667, 0.1667, 0.1173], ["C", 0.8333, 0.5, 0.1173], ["C", 0.0, 0.8333, 0.1173], ["C", 0.0, 0.3333, 0.1173], ["Si", 0.1667, 0.6667, 0.1564], ["Si", 0.3333, 0.0, 0.1564], ["Si", 0.1667, 0.1667, 0.1564], ["Si", 0.3333, 0.5, 0.1564], ["Si", 0.5, 0.8333, 0.1564], ["Si", 0.5, 0.3333, 0.1564], ["Si", 0.6667, 0.6667, 0.1564], ["Si", 0.8333, 0.0, 0.1564], ["Si", 0.6667, 0.1667, 0.1564], ["Si", 0.8333, 0.5, 0.1564], ["Si", 0.0, 0.8333, 0.1564], ["Si", 0.0, 0.3333, 0.1564], ["C", 1.0, 0.5, 0.1693], ["C", 0.1667, 0.8333, 0.1693], ["C", 0.0, 0.0, 0.1693], ["C", 0.1667, 0.3333, 0.1693], ["C", 0.3333, 0.6667, 0.1693], ["C", 0.3333, 0.1667, 0.1693], ["C", 0.5, 0.5, 0.1693], ["C", 0.6667, 0.8333, 0.1693], ["C", 0.5, 1.0, 0.1693], ["C", 0.6667, 0.3333, 0.1693], ["C", 0.8333, 0.6667, 0.1693], ["C", 0.8333, 0.1667, 0.1693], ["Si", 1.0, 0.5, 0.2085], ["Si", 0.1667, 0.8333, 0.2085], ["Si", 0.0, 0.0, 0.2085], ["Si", 0.1667, 0.3333, 0.2085], ["Si", 0.3333, 0.6667, 0.2085], ["Si", 0.3333, 0.1667, 0.2085], ["Si", 0.5, 0.5, 0.2085], ["Si", 0.6667, 0.8333, 0.2085], ["Si", 0.5, 1.0, 0.2085], ["Si", 0.6667, 0.3333, 0.2085], ["Si", 0.8333, 0.6667, 0.2085], ["Si", 0.8333, 0.1667, 0.2085], ["C", 0.1667, 0.6667, 0.2216], ["C", 0.3333, 0.0, 0.2216], ["C", 0.1667, 0.1667, 0.2216], ["C", 0.3333, 0.5, 0.2216], ["C", 0.5, 0.8333, 0.2216], ["C", 0.5, 0.3333, 0.2216], ["C", 0.6667, 0.6667, 0.2216], ["C", 0.8333, 0.0, 0.2216], ["C", 0.6667, 0.1667, 0.2216], ["C", 0.8333, 0.5, 0.2216], ["C", 0.0, 0.8333, 0.2216], ["C", 0.0, 0.3333, 0.2216], ["H", 0.1667, 0.6667, 0.2437], ["H", 0.3333, 0.0, 0.2437], ["H", 0.1667, 0.1667, 0.2437], ["H", 0.3333, 0.5, 0.2437], ["H", 0.5, 0.8333, 0.2437], ["H", 0.5, 0.3333, 0.2437], ["H", 0.6667, 0.6667, 0.2437], ["H", 0.8333, 0.0, 0.2437], ["H", 0.6667, 0.1667, 0.2437], ["H", 0.8333, 0.5, 0.2437], ["H", 0.0, 0.8333, 0.2437], ["H", 0.0, 0.3333, 0.2437], ["O", 0.1169, 0.9731, 0.8305], ["Zn", 0.1298, 0.1563, 0.8328], ["O", 0.4269, 0.9153, 0.7096], ["O", 0.0106, 0.6341, 0.8227], ["Zn", 0.9988, 0.67, 0.6268], ["O", 0.3512, 0.498, 0.6517], ["O", 0.6754, 0.5458, 0.9114], ["Zn", 0.2377, 0.4009, 0.8784], ["O", 0.5273, 0.3811, 0.7681], ["O", 0.8351, 0.3604, 0.702], ["Zn", 0.8286, 0.501, 0.9441], ["Zn", 0.0003, 0.8273, 0.739], ["Sc", 0.3305, 0.5065, 0.9428], ["Zn", 0.9554, 0.7681, 0.9133], ["O", 0.8622, 0.4936, 0.7593], ["O", 0.3403, 0.0035, 0.6478], ["Sc", 0.5775, 0.2304, 0.7843], ["Zn", 0.3201, 0.8246, 0.6288], ["O", 0.4924, 0.6741, 0.9211], ["O", 0.2899, 0.3338, 0.7133], ["Zn", 0.2697, 0.9096, 0.7838], ["Zn", 0.5225, 0.5277, 0.677], ["Zn", 0.4861, 0.8354, 0.9445], ["Zn", 0.1721, 0.4593, 0.6672], ["Zn", 0.66, 0.9917, 0.6233], ["O", 0.8384, 0.1623, 0.9662], ["O", 0.9019, 0.3787, 0.8705], ["Zn", 0.8321, 0.8369, 0.6262], ["O", 0.4019, 0.0785, 0.801], ["Zn", 0.6693, 0.3512, 0.6759], ["O", 0.6689, 0.3297, 0.6021], ["O", 0.6548, 0.1584, 0.7557], ["O", 0.8375, 0.4959, 0.6506], ["O", 0.0581, 0.0007, 0.7102], ["O", 0.0771, 0.1981, 0.8672], ["O", 0.5046, 0.0041, 0.6015], ["Zn", 0.9195, 0.0477, 0.7294], ["Zn", 0.4978, 0.6732, 0.6264], ["Zn", 0.6554, 0.6489, 0.9455], ["O", 0.4812, 0.5927, 0.8038], ["Sc", 0.0682, 0.586, 0.782], ["Zn", 0.3552, 0.7179, 0.7018], ["Zn", 0.1657, 0.5125, 0.6174], ["O", 0.3269, 0.8898, 0.8618], ["O", 0.4708, 0.1813, 0.9074], ["Zn", 0.7421, 0.5287, 0.7869], ["Zn", 0.9954, 0.1514, 0.6303], ["Sc", 0.881, 0.4255, 0.8321], ["O", 0.5162, 0.3497, 0.6495], ["Zn", 0.6574, 0.714, 0.8941], ["Zn", 0.5228, 0.3709, 0.8954], ["O", 0.4967, 0.4981, 0.6016], ["Zn", 0.219, 0.7114, 0.839], ["O", 0.2744, 0.7425, 0.7998], ["O", 0.6734, 0.3385, 0.9646], ["O", 0.1629, 0.8351, 0.9665], ["O", 0.8426, 0.8578, 0.9101], ["Zn", 0.19, 0.1715, 0.6894], ["Zn", 0.0786, 0.3133, 0.7815], ["Zn", 0.327, 0.9795, 0.8985], ["Sc", 0.8319, 0.331, 0.628], ["O", 0.994, 0.6163, 0.9169], ["O", 0.1755, 0.3417, 0.9667], ["O", 0.7451, 0.0086, 0.7069], ["O", 0.3398, 0.6731, 0.6012], ["O", 0.6602, 0.1757, 0.6557], ["Zn", 0.3853, 0.6729, 0.7804], ["O", 0.6611, 0.6776, 0.6498], ["Zn", 0.6607, 0.8478, 0.6732], ["O", 0.0839, 0.793, 0.7703], ["O", 0.8272, 0.6625, 0.965], ["Zn", 0.4749, 0.9961, 0.6734], ["Zn", 0.6569, 0.7747, 0.7281], ["O", 0.8139, 1.0, 0.6496], ["Zn", 0.924, 0.2334, 0.8847], ["O", 0.1703, 0.5472, 0.7017], ["O", 0.1632, 0.4374, 0.9142], ["Zn", 0.0723, 0.5355, 0.8914], ["Zn", 0.5861, 0.9855, 0.7351], ["Zn", 0.5088, 0.1739, 0.9461], ["O", 0.9865, 0.4895, 0.6007], ["O", 0.6647, 0.833, 0.965], ["O", 0.2316, 0.5815, 0.865], ["O", 0.5655, 0.7573, 0.8648], ["O", 0.7888, 0.7079, 0.8027], ["O", 0.3321, 0.1704, 0.6017], ["Zn", 0.4056, 0.7494, 0.8858], ["Zn", 0.4942, 0.1639, 0.6251], ["O", 0.5036, 0.0027, 0.9651], ["Zn", 0.4871, 0.5875, 0.8437], ["O", 0.9764, 0.3859, 0.8017], ["O", 0.3376, 0.1637, 0.9658], ["O", 0.8309, 0.663, 0.6017], ["O", 0.9892, 0.2413, 0.7441], ["Zn", 0.685, 0.7738, 0.7834], ["O", 0.9968, 0.8347, 0.6457], ["O", 0.4994, 0.8449, 0.6502], ["Zn", 0.0049, 0.3088, 0.9451], ["O", 0.4878, 0.4997, 0.9663], ["O", 0.929, 0.1432, 0.9166], ["O", 0.0013, 0.0062, 0.6023], ["O", 0.6154, 0.4529, 0.705], ["O", 0.1494, 0.6334, 0.6477], ["O", 0.416, 0.4134, 0.8666], ["O", 0.1394, 0.9657, 0.9097], ["Zn", 0.8354, 0.9917, 0.9451], ["O", 0.0029, 0.4937, 0.9647], ["O", 0.1667, 0.829, 0.6021], ["O", 0.6935, 0.3689, 0.8133], ["Zn", 0.4608, 0.3743, 0.7314], ["O", 0.8315, 0.849, 0.7475], ["O", 0.9823, 0.3077, 0.6534], ["O", 0.9633, 0.6924, 0.7067], ["Zn", 0.167, 0.0064, 0.9492], ["Sc", 0.3398, 0.3326, 0.6286], ["Zn", 0.8406, 0.3003, 0.7409], ["Zn", 0.987, 0.8023, 0.8121], ["O", 0.9985, 0.0, 0.9662], ["Zn", 0.17, 0.9973, 0.6281], ["Zn", 0.9987, 0.5572, 0.6824], ["Zn", 0.3091, 0.0073, 0.8363], ["O", 0.3219, 0.6611, 0.9663], ["O", 0.8317, 0.1705, 0.6019], ["Zn", 0.3902, 0.3957, 0.7933], ["Zn", 0.1656, 0.69, 0.9433], ["Zn", 0.8014, 0.5205, 0.7229], ["O", 0.2045, 0.5202, 0.763], ["Zn", 0.1719, 0.4113, 0.7286], ["Zn", 0.8196, 0.1717, 0.6797], ["O", 0.1727, 0.1696, 0.6506], ["O", 0.5231, 0.6851, 0.7003], ["O", 0.6655, 0.8303, 0.6012], ["O", 0.5617, 0.8144, 0.7607], ["Zn", 0.9935, 0.8497, 0.6829], ["O", 0.3352, 0.8166, 0.9168], ["Zn", 0.6751, 0.5178, 0.6269], ["O", 0.1992, 0.2548, 0.799], ["O", 0.1706, 0.3395, 0.6023], ["Zn", 0.0228, 0.0471, 0.8971]]}, "definitions": "The barrier for holes is the channel's valence edge less the insulator's, and that for electrons is the insulator's conduction edge less the channel's. By our own rule, the glass's valence edge passes over one filled level for every 20 anions, which in oxides usually puts it 0.2 to 0.7 eV under the highest, and with nitrogen can put it further. Its conduction edge passes over up to as many empty levels that are spread over fewer than ten atoms.", "run_times": ["r²SCAN and HSE06 on the channel's crystal (8 atoms): 8 s on 16 vCPUs (Intel Xeon).", "melt, quench and vibrations of the glass with PET-MAD, 6 runs (131 atoms): 2,087 to 3,070 s each on 4 vCPUs (AMD EPYC).", "r²SCAN relaxation of the glass in the DFT code, 6 runs (131 atoms): 145 to 1,230 s each on 16 vCPUs (AMD EPYC, Intel Xeon).", "levels of the glass in the DFT code, once with HSE06 and twice with dielectric-dependent PBE0, 6 runs (131 atoms): 496 to 3,375 s each on 16 vCPUs (AMD EPYC, Intel Xeon).", "melt and quench of the insulator on the channel with PET-MAD, 10 runs (307 atoms): 758 to 4,069 s each on 16 vCPUs (AMD EPYC, Intel Xeon).", "r²SCAN relaxation of the stack in the DFT code, 10 runs (403 atoms): 287 to 671 s each on 16 vCPUs (AMD EPYC, Intel Xeon)."]}